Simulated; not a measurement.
{"material": "amorphous SiO₂/largely crystalline HfO₂ with an oxide layer of 75% Ho and 25% Nb", "family": "dipole layers between amorphous silica and largely crystalline hafnia", "design": {"dopant": "Nb", "codopant": "Ho", "share": 75}, "added_cations_1e14_per_cm2": {"Ho": 5.44, "Nb": 1.81}, "method": "Learned potentials made this structure. NEP89 quenched the two films, and PET-MAD relaxed them, and then, with every mass set to 25 u, melted the middle of the stack at 5000 K, held it at 3200 K for 4.5 ps, cooled it to 1400 K in 9 ps and then to 100 K, and relaxed it. r²SCAN in our DFT code at 500 eV (PAW, Γ point, dipole correction) then relaxed it for up to 12 steps, towards 0.12 eV/Å. Atoms tagged 0 stayed where the potentials put them, and those tagged 2 moved as one body. The undoped stacks' and crystalline oxides' values were calculated beforehand in our DFT code, with the same PAW files. A threshold shift is the vacuum step of a blank, which is the same stack with a layer of HfO₂, less this stack's. The learned potential is poor for open 4f shells, so it melted Y in place of Ho, and only the DFT relaxation tells the two apart. There Ho is trivalent, with its 4f electrons held in the core, so their levels are left out of the gap.", "check_against_measurements": "This method missed its check: for six elements, differences between mean shifts were 0.32 V off, where 0.25 was allowed and predicting no change gives 0.44. That supports a large change's direction, and not its size. The other quantities are unchecked. No measured shift was compared for Ho. No measured shift was compared for Nb.", "limits": "There is no silicon channel, gate metal or fixed charge, and the layer was put at the interface by hand. The potentials have no explicit long-range electrostatics. PET-MAD's energies favour large dipoles more than r²SCAN's do, so it probably exaggerates differences between layers. The slab's free faces can set its gap. The melt's height is fixed by an assumed volume for each oxide, which the added thickness mostly repeats.", "note": "This is one small glass. Its step scatters from glass to glass by 0.6 to 1.2 V, depending on the layer, so only the mean of many is a prediction. A state's shares are as our DFT code divides it among the atoms, and another division would give other shares.", "caution": "Some of these results are doubtful; see the notes after them.", "zero_of_the_shifts": "The blank only adds HfO₂ to HfO₂, which should shift nothing, yet its vacuum step lies 0.26 ± 0.05 V from that of the stack with no layer, for an unknown cause. So the zero of these shifts is unsure by about that much, and those from the blank were mostly more negative than the measured ones.", "threshold_shift_of_all_cells_V": {"mean": -0.393, "standard_error": 0.077, "cells": 127, "mean_from_the_stack_with_no_layer": -0.137}, "r2SCAN": {"vacuum_step_hafnia_less_silica_eV": -1.543, "slab_gap_eV": 3.517, "highest_filled_state_shares": {"O": 0.96, "Si": 0.02, "Hf": 0.01, "Ho": 0.01, "Nb": 0.0}, "lowest_empty_state_shares": {"O": 0.34, "Si": 0.0, "Hf": 0.04, "Ho": 0.04, "Nb": 0.58}, "threshold_shift_V": 0.115, "largest_force_left_eV_per_angstrom": 0.107, "dopants": {"Ho": {"effective_coordination_number": 5.66, "oxygen_bond_angstrom": 2.255, "share_of_its_oxygens_on_Si": 0.28, "share_of_its_oxygens_on_Hf": 0.62}, "Nb": {"effective_coordination_number": 5.13, "oxygen_bond_angstrom": 1.954, "share_of_its_oxygens_on_Si": 0.0, "share_of_its_oxygens_on_Hf": 0.55}}, "Si_O_Si_bridges": 44, "oxygens_on_one_Si": 8, "O_O_bonds": 0}, "structure_from_the_learned_potentials": {"cell_angstrom": [10.5, 10.5, 29.0], "elements": "O Si Si Si O O O Si O O O Si Si O Si O Si Si Si O Si O O Si O O O Si Si O O O O O Si O O Si O O Si O O O O Si O O Si O O O O Si O Si O O O Si Si O O Si O O O O O O O O O O O O O O O Hf O O O Hf O O O Hf O O Hf O Hf O O O O Hf O O O Hf O O Hf O O Hf Hf Hf O O O Hf O Hf O O O O O Hf Hf Hf Hf O O O Hf Hf O O Hf O O O Hf Hf Hf O Hf O O O O O O O O O O Ho Ho Ho O O O Ho Ho Nb Nb O Ho O O O", "tags": "0011110000011011100100011010011000111010011111001101010011111000110111101221211111121212122121112112222112212112212122121212211112221222112122211111111111111111111111", "positions_angstrom": [[3.377, 3.662, 5.78], [4.443, 4.417, 6.764], [7.092, 6.489, 8.946], [3.881, 2.024, 11.868], [7.512, 6.888, 12.102], [1.788, 7.199, 12.024], [4.053, 10.207, 8.229], [3.452, 9.07, 7.226], [10.32, 10.194, 5.594], [0.429, 7.787, 6.877], [9.6, 4.135, 7.091], [4.427, 8.803, 12.257], [4.834, 10.36, 9.715], [0.727, 4.237, 5.136], [6.371, 4.896, 14.366], [4.118, 0.955, 10.664], [0.465, 7.232, 11.138], [1.226, 7.245, 8.225], [0.24, 4.218, 8.21], [2.728, 5.11, 13.117], [5.361, 7.169, 6.708], [0.87, 9.965, 8.048], [9.397, 2.346, 5.103], [8.271, 8.001, 11.2], [0.771, 1.277, 9.881], [4.699, 8.564, 6.322], [8.212, 4.356, 11.647], [9.644, 3.925, 5.504], [10.428, 0.563, 8.724], [3.135, 9.579, 12.784], [9.037, 0.08, 9.407], [4.219, 6.012, 6.641], [7.773, 5.666, 7.736], [6.551, 6.678, 5.716], [1.225, 2.43, 10.864], [4.331, 3.37, 11.032], [9.826, 3.868, 9.486], [0.819, 9.331, 6.548], [4.161, 1.846, 13.425], [2.749, 7.837, 8.063], [1.814, 3.294, 5.983], [8.227, 7.387, 9.675], [2.19, 1.902, 12.021], [5.672, 9.115, 13.251], [5.92, 4.946, 12.782], [3.11, 6.183, 11.989], [6.019, 4.172, 6.371], [0.948, 5.666, 8.321], [7.761, 0.301, 10.43], [6.385, 0.354, 9.516], [9.992, 1.498, 7.47], [9.791, 8.142, 11.744], [1.41, 1.772, 5.572], [3.534, 4.157, 9.849], [2.364, 9.515, 6.098], [7.235, 5.285, 6.226], [4.309, 7.172, 12.385], [1.993, 3.567, 10.014], [0.7, 7.769, 9.654], [9.683, 4.313, 11.014], [6.948, 5.428, 11.656], [4.112, 3.984, 8.288], [5.928, 7.349, 8.236], [10.37, 1.303, 5.889], [6.447, 5.526, 10.111], [10.468, 3.067, 11.748], [1.483, 3.366, 7.581], [8.026, 1.438, 11.523], [4.756, 9.024, 10.646], [10.437, 5.689, 11.282], [3.365, 5.67, 10.435], [8.346, 4.826, 5.11], [10.36, 1.403, 18.164], [3.492, 5.323, 22.08], [10.491, 0.072, 22.077], [9.723, 9.554, 17.106], [6.991, 7.851, 21.89], [8.764, 4.167, 16.508], [5.26, 4.108, 20.16], [3.308, 8.054, 19.722], [5.234, 7.011, 20.206], [3.522, 1.549, 17.974], [6.637, 4.032, 18.051], [10.492, 3.849, 23.465], [1.496, 9.07, 19.368], [8.74, 2.556, 23.837], [0.264, 3.87, 17.943], [1.742, 1.186, 22.359], [1.805, 3.965, 19.837], [5.241, 7.808, 23.845], [3.492, 3.848, 23.462], [6.89, 6.672, 18.27], [5.243, 1.185, 22.359], [3.924, 9.537, 18.582], [1.758, 6.658, 20.263], [10.469, 0.303, 13.888], [3.49, 2.597, 21.876], [7.052, 2.925, 16.313], [6.783, 9.658, 18.769], [1.745, 4.996, 23.896], [3.492, 0.07, 22.074], [8.742, 6.441, 22.377], [1.741, 2.555, 23.83], [8.99, 9.105, 19.772], [1.821, 5.312, 18.254], [8.742, 10.252, 23.893], [10.492, 5.325, 22.084], [7.153, 7.969, 19.776], [10.491, 9.105, 23.472], [8.696, 0.144, 18.511], [3.49, 6.636, 18.309], [5.242, 2.554, 23.831], [10.484, 2.601, 21.878], [6.565, 8.436, 14.822], [5.242, 4.995, 23.895], [0.036, 7.782, 19.779], [10.483, 7.852, 21.89], [8.739, 7.809, 23.852], [10.423, 3.692, 14.474], [6.99, 2.599, 21.877], [8.767, 3.811, 19.799], [8.741, 1.189, 22.362], [6.957, 2.778, 19.766], [5.244, 6.437, 22.373], [6.993, 3.848, 23.465], [8.7, 1.335, 20.233], [5.273, 1.49, 20.113], [0.136, 6.551, 18.195], [5.339, 0.226, 17.708], [3.492, 9.104, 23.468], [6.994, 5.324, 22.082], [1.743, 10.251, 23.89], [0.081, 2.732, 19.734], [5.241, 10.251, 23.891], [1.739, 7.809, 23.844], [8.744, 4.997, 23.897], [5.22, 5.464, 18.697], [3.518, 2.698, 19.718], [6.992, 9.103, 23.471], [1.784, 1.448, 20.174], [1.742, 6.438, 22.373], [6.993, 0.071, 22.077], [3.489, 7.849, 21.888], [8.727, 6.653, 20.243], [7.591, 9.416, 11.274], [8.868, 1.78, 15.725], [8.324, 9.24, 14.757], [7.226, 1.545, 18.026], [1.965, 4.978, 16.233], [1.607, 2.088, 15.913], [0.187, 7.634, 14.792], [1.787, 0.166, 17.862], [3.622, 3.109, 16.119], [2.233, 0.525, 14.0], [1.589, 9.856, 15.806], [6.755, 6.408, 14.825], [5.656, 9.416, 16.257], [8.941, 2.088, 13.366], [8.731, 5.339, 18.269], [10.217, 9.354, 15.238], [10.335, 2.942, 16.203], [3.706, 4.12, 18.101], [1.099, 5.652, 14.412], [7.417, 3.592, 14.335], [5.42, 4.327, 15.565], [5.41, 1.735, 16.244]]}, "structure_after_r2SCAN": {"cell_angstrom": [10.5, 10.5, 29.0], "elements": "O Si Si Si O O O Si O O O Si Si O Si O Si Si Si O Si O O Si O O O Si Si O O O O O Si O O Si O O Si O O O O Si O O Si O O O O Si O Si O O O Si Si O O Si O O O O O O O O O O O O O O O Hf O O O Hf O O O Hf O O Hf O Hf O O O O Hf O O O Hf O O Hf O O Hf Hf Hf O O O Hf O Hf O O O O O Hf Hf Hf Hf O O O Hf Hf O O Hf O O O Hf Hf Hf O Hf O O O O O O O O O O Ho Ho Ho O O O Ho Ho Nb Nb O Ho O O O", "tags": "0011110000011011100100011010011000111010011111001101010011111000110111101221211111121212122121112112222112212112212122121212211112221222112122211111111111111111111111", "positions_angstrom": [[3.377, 3.662, 5.78], [4.443, 4.417, 6.764], [7.078, 6.472, 8.946], [3.99, 2.026, 11.837], [7.459, 6.912, 12.116], [1.947, 7.326, 11.805], [4.053, 10.207, 8.229], [3.452, 9.07, 7.226], [10.32, 10.194, 5.594], [0.429, 7.787, 6.877], [9.6, 4.135, 7.091], [4.636, 8.702, 12.172], [4.915, 10.325, 9.672], [0.727, 4.237, 5.136], [6.822, 4.556, 14.255], [4.307, 0.928, 10.691], [0.53, 7.21, 11.101], [1.226, 7.245, 8.225], [0.24, 4.218, 8.21], [2.748, 5.062, 12.841], [5.361, 7.169, 6.708], [0.87, 9.965, 8.048], [9.397, 2.346, 5.103], [8.305, 7.968, 11.19], [0.758, 1.257, 9.904], [4.699, 8.564, 6.322], [8.313, 4.468, 11.559], [9.644, 3.925, 5.504], [10.428, 0.563, 8.724], [3.375, 9.518, 12.678], [9.065, -0.028, 9.328], [4.219, 6.012, 6.641], [7.773, 5.666, 7.736], [6.551, 6.678, 5.716], [1.308, 2.408, 10.843], [4.39, 3.376, 10.998], [9.864, 3.832, 9.486], [0.819, 9.331, 6.548], [4.262, 1.902, 13.418], [2.749, 7.837, 8.063], [1.814, 3.294, 5.983], [8.239, 7.324, 9.689], [2.309, 1.83, 11.946], [5.882, 8.96, 13.16], [6.093, 4.75, 12.791], [3.164, 6.225, 11.83], [6.019, 4.172, 6.371], [0.948, 5.666, 8.321], [7.817, 0.256, 10.342], [6.457, 0.315, 9.419], [9.992, 1.498, 7.47], [9.818, 8.034, 11.757], [1.41, 1.772, 5.572], [3.573, 4.157, 9.825], [2.364, 9.515, 6.098], [7.235, 5.285, 6.226], [4.455, 7.068, 12.282], [2.048, 3.545, 9.996], [0.619, 7.779, 9.609], [9.782, 4.308, 11.006], [6.984, 5.411, 11.631], [4.112, 3.984, 8.288], [5.928, 7.349, 8.236], [10.37, 1.303, 5.889], [6.417, 5.524, 10.115], [10.552, 3.043, 11.729], [1.483, 3.366, 7.581], [8.168, 1.404, 11.39], [4.9, 8.962, 10.556], [10.636, 5.628, 11.272], [3.419, 5.695, 10.291], [8.346, 4.826, 5.11], [10.909, 0.843, 17.75], [4.136, 4.792, 21.693], [11.135, -0.459, 21.69], [9.958, 8.953, 16.697], [7.635, 7.319, 21.503], [9.452, 3.682, 16.135], [5.881, 3.607, 19.751], [3.928, 7.527, 19.319], [5.852, 6.47, 19.797], [4.165, 1.06, 17.608], [7.347, 3.567, 17.743], [11.136, 3.318, 23.079], [2.095, 8.519, 18.909], [9.384, 2.024, 23.45], [0.853, 3.33, 17.66], [2.386, 0.654, 21.973], [2.422, 3.427, 19.514], [5.885, 7.276, 23.458], [4.136, 3.316, 23.076], [7.54, 6.159, 17.888], [5.888, 0.654, 21.973], [4.494, 9.072, 18.252], [2.394, 6.13, 19.871], [10.751, -0.102, 13.585], [4.134, 2.065, 21.489], [7.599, 2.458, 16.035], [7.342, 9.167, 18.531], [2.39, 4.464, 23.51], [4.136, -0.462, 21.687], [9.386, 5.91, 21.99], [2.385, 2.024, 23.443], [9.609, 8.562, 19.394], [2.452, 4.77, 17.923], [9.386, 9.721, 23.507], [11.137, 4.794, 21.697], [7.776, 7.428, 19.399], [11.135, 8.574, 23.085], [9.216, -0.399, 18.18], [4.103, 6.14, 17.89], [5.886, 2.023, 23.445], [11.128, 2.069, 21.492], [6.977, 8.032, 14.476], [5.886, 4.463, 23.508], [0.661, 7.247, 19.391], [11.127, 7.321, 21.504], [9.383, 7.278, 23.465], [11.046, 2.865, 14.247], [7.634, 2.067, 21.49], [9.396, 3.287, 19.459], [9.385, 0.657, 21.975], [7.572, 2.301, 19.426], [5.888, 5.906, 21.986], [7.637, 3.316, 23.078], [9.372, 0.811, 19.871], [5.893, 0.972, 19.747], [0.755, 6.007, 17.81], [5.931, -0.221, 17.436], [4.136, 8.572, 23.082], [7.638, 4.792, 21.695], [2.387, 9.719, 23.504], [0.686, 2.171, 19.383], [5.885, 9.719, 23.504], [2.383, 7.278, 23.457], [9.388, 4.465, 23.511], [5.84, 4.962, 18.249], [4.142, 2.204, 19.342], [7.636, 8.572, 23.084], [2.4, 0.893, 19.749], [2.386, 5.907, 21.987], [7.637, -0.461, 21.69], [4.134, 7.317, 21.501], [9.368, 6.111, 19.864], [7.663, 9.401, 11.229], [9.262, 1.251, 15.5], [8.692, 8.863, 14.284], [7.775, 1.055, 17.74], [2.532, 4.428, 15.911], [2.182, 1.536, 15.822], [0.461, 7.062, 14.537], [2.438, -0.297, 17.532], [4.192, 2.585, 15.726], [2.344, 0.352, 13.843], [1.849, 9.41, 15.498], [7.323, 6.024, 14.698], [6.254, 8.931, 16.044], [9.323, 1.618, 13.198], [9.362, 4.819, 17.941], [10.552, 8.818, 14.902], [10.841, 2.282, 16.038], [4.296, 3.608, 17.754], [1.298, 5.042, 14.32], [7.846, 3.246, 14.089], [5.945, 3.984, 15.508], [6.019, 1.274, 15.89]]}, "notes_on_the_results": {"known_limit": "Where our DFT code holds a lanthanide's 4f shell in the core, it uses pslibrary's PAW files with an added f projector. That projector was set by agreement with VASP, so a repeat in VASP isn't wholly independent. "}, "run_times": ["melt and quench of 2 cells with the learned potential PET-MAD, 64 runs (166 atoms): 2,017 to 4,886 s each on 4 vCPUs (AMD EPYC, Intel Xeon).", "r²SCAN relaxation in our DFT code, 128 runs (166 atoms): 128 to 1,450 s each on 16 vCPUs (AMD EPYC, Intel Xeon).", "HSE06 single point in our DFT code, 4 runs (166 atoms): 413 to 630 s each on 16 vCPUs (AMD EPYC)."]}